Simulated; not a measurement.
{"formula": "PtO(PO4)", "space_group": "C2/c", "property": "relaxed structure and formation energy", "method": {"name": "r²SCAN", "program": "our DFT code", "known_error": "On oxides and halides in our tests, it missed measured formation enthalpies by 0.07 eV per atom and volumes by 1% on average. Its competing phases and elements may have used any of our builds. Put on one zero, their energies agreed within 0.13 meV per atom in nine of ten, but about one magnetic run in fifty ended in another state."}, "notes": ["A learned potential took the relaxation's first steps, and DFT finished it. No distortion of lower symmetry was looked for, except any that an order of spins or orbitals brings, so the crystal may be unstable against one.", "The values with spin–orbit coupling rest on a further run, with no atom moved. All the others leave it out. In our tests on six compounds, our DFT code and VASP differed by 0.01 eV per atom on average in the coupling's effect on the formation energy.", "The hull is built from a list of measured and predicted phases of these elements, in the same method. Most of those were relaxed by a learned potential and then loosely by DFT, which in a few left the potential's cell as it was.", "In our tests the cohesive energies of 22 transition metals missed by 0.4 eV per atom on average, and a compound carries its elements' errors in proportion.", "The states at the Fermi level are averaged over about 0.1 eV.", "A label such as O1 counts that element's sites, in the structure's order.", "The formation energy is relative to fcc Pt, black P (measured enthalpies usually start from red P or else from white P, which lies higher) and O₂ molecules.", "Our list of phases has no other structure of this formula, so none was compared."], "structure": {"cell": {"a": 7.186, "b": 7.204, "c": 7.126, "beta": 119.67}, "sites": [["Pt", "4a", 0, 0, 0], ["P", "4e", 0, 0.3814, 0.25], ["O", "4e", 0, 0.9014, 0.25], ["O", "8f", 0.0173, 0.2665, 0.439], ["O", "8f", 0.1871, 0.479, 0.8341]], "relaxed_in": "r²SCAN", "before_relaxation": {"source": "a calculated one from the Alexandria database", "space_group": "C2/c", "cell": {"a": 7.264, "b": 7.39, "c": 7.236, "beta": 119.77}, "sites": [["Pt", "4a", 0, 0, 0], ["P", "4e", 0, 0.376, 0.25], ["O", "4e", 0, 0.901, 0.25], ["O", "8f", 0.0132, 0.2642, 0.4368], ["O", "8f", 0.1851, 0.4843, 0.835]]}}, "values": {"formation_energy_eV_per_atom": -1.292, "energy_above_hull_meV_per_atom": 108, "cohesive_energy_eV_per_atom": 4.62, "band_gap_eV": 0.0, "states_at_fermi_level_per_eV_per_atom": 0.22, "unenhanced_sommerfeld_coefficient_mJ_per_K2_per_mol_of_atoms": 0.52, "density_g_per_cm3": 6.34, "volume_Å3_per_atom": 11.45, "magnetic_order": "none", "formation_energy_with_spin_orbit_eV_per_atom": -1.316, "band_gap_with_spin_orbit_eV": 0.0, "states_at_fermi_level_with_spin_orbit_per_eV_per_atom": 0.12, "dimensions_of_bonding": 3, "is_polar": false, "nearest_neighbours_Å": {"P–O": 1.53, "Pt–O": 1.92}, "neighbours": {"Pt": "6 O (2 at 1.92, 2 at 1.96 and 2 at 1.99 Å) [PtO₆ octahedron, angles 83 to 97°]", "P": "4 O (2 at 1.53 and 2 at 1.54 Å)", "O1": "2 Pt at 1.92 Å (137° apart)", "O2": "1 P at 1.53 Å and 1 Pt at 1.99 Å (P–O–Pt 137°)", "O3": "1 P at 1.54 Å and 1 Pt at 1.96 Å (P–O–Pt 135°)"}, "shortest_distances_of_other_pairs_Å": {"Pt–Pt": 3.56}, "lowest_mixture_of_other_formulas": [{"formula": "PtP2O7", "space_group": "P2_1/c", "share_of_atoms": 0.714, "formation_energy_eV_per_atom": -1.771, "structure_is_from": "the Materials Project"}, {"formula": "PtO2", "space_group": "Pnnm", "share_of_atoms": 0.214, "formation_energy_eV_per_atom": -0.625, "structure_is_from": "the Materials Project"}, {"formula": "O2", "space_group": "C2/m", "share_of_atoms": 0.071, "formation_energy_eV_per_atom": -0.028, "structure_is_from": "the Materials Project"}], "energy_above_that_mixture_meV_per_atom": 108}, "notes_on_the_results": {"notes": ["Through its 6 O, Pt shares corners with 2 Pt (Pt–O–Pt 137°) and 4 P. Through its 4 O, P shares corners with 4 Pt.", "No lower state came from starting with parallel or opposed spins.", "It has no gap, as the valence and conduction bands overlap, by at least 0.21 eV.", "With spin–orbit coupling it has no gap, as the valence and conduction bands overlap by at least 0.17 eV. Without it there is none, as they overlap by at least 0.21 eV. The two overlaps come from different k-points, so a change in them needn't all be the coupling's."]}, "run_times": {"relaxation_and_ground_state": ["The learned potential PET-MAD, first guess at the structure, which DFT may not use (14 atoms): 12 s on 4 vCPUs (AMD EPYC).", "Our DFT code, r²SCAN single point, 2 runs (14 atoms): 9 s (128 k-points, light settings) and 15 s (64 k-points, spin-polarised) on 4 vCPUs (AMD EPYC).", "Our DFT code, r²SCAN single point, 9 runs: from 7 s (14 atoms, 128 k-points, spin-polarised, light settings) to 12 s (28 atoms, 64 k-points, spin-polarised, light settings) on 16 vCPUs (AMD EPYC), summing to 84 s.", "Our DFT code, r²SCAN relaxation (14 atoms, 243 k-points, 6 steps): 12 s on 16 vCPUs (AMD EPYC).", "Our DFT code, r²SCAN single point with band energies, 4 runs (14 atoms, 288 k-points): from 7 s (bands at 15 k-points) to 27 s (bands at 1,273 k-points) on 16 vCPUs (AMD EPYC), summing to 58 s.", "Our DFT code, r²SCAN single point with density of states (14 atoms, 128 k-points, 1,024-point k-mesh for the density of states): 11 s on 16 vCPUs (AMD EPYC).", "Our DFT code, r²SCAN+SOC single point with density of states (14 atoms, 128 k-points, 1,024-point k-mesh for the density of states): 43 s on 16 vCPUs (AMD EPYC).", "Our DFT code, r²SCAN+SOC single point with band energies (14 atoms, 128 k-points, bands at 14 k-points): 22 s on 16 vCPUs (AMD EPYC).", "Together these used 64 vCPU-minutes."]}}